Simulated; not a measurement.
{"formula": "ThPtIn", "space_group": "P-62m", "property": "phonon-limited electrical resistivity", "method": {"name": "An attempt at harmonic phonons and their coupling to the electrons by linear response in r²SCAN, without spin–orbit coupling, and then at the Boltzmann equation, whose result our own script scales to the converged plasma energy", "program": "dft"}, "notes": ["The DFT code relaxed the crystal again in r²SCAN, where its volume is the same. Linear response gave its harmonic phonons and their coupling to the electrons, on a mesh that stands for a supercell 13 Å wide. The electrons' smearing of 0.4 eV, with which the phonons were calculated, can hide a weak charge-density wave. For the sums over the Fermi surface, the phonons and their coupling were interpolated onto a much denser mesh.", "Spin–orbit coupling is left out, which may matter with Th and Pt."], "caution": "Some of these results are doubtful; see the notes after them.", "values": {"resistivity_300K_microohm_cm": null}, "structure": {"cell": {"a": 7.6, "c": 4.192}, "sites": [["Th", "3f", 0.413, 0, 0], ["Pt", "1a", 0, 0, 0], ["Pt", "2d", "1/3", "2/3", 0.5], ["In", "3g", 0.7528, 0, 0.5]], "relaxed_in": "r²SCAN", "starting_structure": "a calculated one from the Open Quantum Materials Database"}, "ground_state": {"method": "r²SCAN", "program": "dft", "energy_above_hull_meV_per_atom": 0, "magnetic_order": "none"}, "notes_on_the_results": {"notes": ["No value is given. Its Fermi surface has features that are too fine for the mesh. There were 2 runs, in which the phonons' mesh, the k-points and the Fermi surface's mesh stood for supercells of the following widths. At 13, 38 and 101 Å, the Fermi surface wasn't well resolved, and λ was 0.56. At 13, 38 and 151 Å, the Fermi surface wasn't well resolved, and λ was 0.57. No larger mesh was tried, by our limits on a calculation's memory and time.", "The run's numbers follow all the same. They may be far off.", "By the Boltzmann equation, phonons give a perfect crystal 48.1 μΩ cm at 300 K, as the inverse of its mean conductivity. It is 64.5 in the plane of a and b, and 32.0 along c.", "Carriers, in r²SCAN: a plasma energy of 2.87 eV, 0.51 states per eV per atom at the Fermi level, and a root mean square speed of 0.38 × 10⁶ m/s. The plasma energy is a root mean square over directions. It is 2.29 in the plane of a and b, and 3.77 along c. The density of states is averaged over much less than 0.1 eV, and a mean over that range differs from it.", "Scattering: λ = 0.57, and λ_tr = 0.58 with each collision counted by how much it turns the current. Half of λ_tr comes from phonons under 8.6 meV. The lifetime, by Drude's formula, is 12.3 fs.", "In μΩ cm, the resistivity is 1207 λ_tr over the square of the plasma energy in eV, times 0.99 for how fully 300 K excites the phonons, and times 0.57 for the rest: the current favours the states that scatter least, and the bands change within kT of the Fermi level. With only the temperature and the phonons' excitation changed, as in Ziman's formula, it rises by 0.341% per K at 300 K, and falls to 10.6 μΩ cm at 77 K, where that formula errs high. Half of the resistivity at 77 K comes from phonons under 8.5 meV.", "The mean free path, weighted by the current, is 7.20 nm. A square wire 8 nm wide along c, the best of three directions at right angles, would have 48.2 μΩ cm, if its walls scatter every electron diffusely. Wires in other directions may differ: in our two tests on cubic metals, they gave up to 7% more in NiAl, and about twice as much in ReO₃.", "By Drude's formula, the resistivity is scaled from the plasma energy on the Fermi surface's mesh to the converged one. The mean free path isn't scaled, and its change with the mesh isn't given. With an eighth of the points on the mesh for the Fermi surface, the resistivity comes out within 1%, and the wire's differs by 1%. The density of states on the mesh for the Fermi surface is 28% above the converged one, so λ is probably about as much too high. The figure that is given for the states at the Fermi level is the converged one, and not the mesh's. These numbers are from the run at 13, 38 and 151 Å. At q = (0, 0, 0.5) and q = (0.5, 0, 0.5) in the reciprocal axes of the cell that is given, where a distortion would double the primitive cell, the phonons are merely interpolated, so an instability there could be missed."], "on_the_method": {"known_error": "In our tests it gave 0.35 to 1.6 times the measured resistivities of 37 compounds, and typically 0.85 times. Those runs had passed the checks that this one failed."}}, "run_times": {"this_property": ["r²SCAN single point, 2 runs (9 atoms): 10 s (54 k-points) and 25 s (588 k-points) on 4 vCPUs (AMD EPYC).", "r²SCAN relaxation (9 atoms, 225 k-points, 3 steps): 23 s on 4 vCPUs (AMD EPYC).", "r²SCAN DFPT electron–phonon coupling with its ground state, Boltzmann resistivity and Eliashberg equations, 2 runs (9 atoms, 324 k-points, 12-point q-mesh): 12 min (6,144-point fine k- and q-mesh) and 17 min (20,736-point fine k- and q-mesh) on 60 vCPUs (AMD EPYC).", "Together these used 29 vCPU-hours."]}}